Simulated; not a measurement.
{"formula": "FeP2O7", "space_group": "P-1", "property": "relaxed structure and formation energy", "method": {"name": "r²SCAN+U (U = 2.5 eV on Fe)", "program": "dft", "known_error": "On oxides and halides with a U in our tests, it missed measured formation enthalpies by 0.03 eV per atom and volumes by 1% on average. Its competing phases and elements may have used any of our builds. Put on one zero, their energies agreed within 0.13 meV per atom in nine of ten, but about one magnetic run in fifty ended in another state."}, "notes": ["A learned potential took the relaxation's first steps, and DFT finished it. No distortion of lower symmetry was looked for, except any that an order of spins or orbitals brings, so the crystal may be unstable against one.", "The hull is built from a list of measured and predicted phases of these elements, in the same method. Most of those were relaxed by a learned potential and then loosely by DFT, which in a few left the potential's cell as it was.", "The energies of the metals with a U, and of O₂, F₂ and Cl₂, each have a shift that is fitted to measured formation enthalpies.", "A label such as P1 counts that element's sites, in the structure's order.", "The formation energy is relative to Fe's fitted energy, black P (measured enthalpies usually start from red P or else from white P, which lies higher) and O₂'s fitted energy.", "Its gap is called direct or indirect in the zone of the magnetic cell, which is twice as large as the crystal's primitive cell and folds its bands.", "In our tests on oxides, the gap in r²SCAN with a U missed measured ones by 0.5 eV on average, and was about as often too wide as too narrow.", "r²SCAN+U can choose the wrong magnetic order, or give one to a crystal that really has none."], "structure": {"cell": {"a": 6.33, "b": 6.556, "c": 6.862, "alpha": 91.84, "beta": 114.86, "gamma": 91.74}, "sites": [["Fe", "2i", 0.1075, 0.3496, 0.2111], ["P", "2i", 0.0875, 0.8473, 0.2866], ["P", "2i", 0.3352, 0.6185, 0.6669], ["O", "2i", 0.0561, 0.6654, 0.13], ["O", "2i", 0.1436, 0.0507, 0.2213], ["O", "2i", 0.1385, 0.1258, 0.6816], ["O", "2i", 0.2038, 0.6696, 0.7998], ["O", "2i", 0.2347, 0.4261, 0.5197], ["O", "2i", 0.3003, 0.8002, 0.5031], ["O", "2i", 0.4069, 0.3826, 0.1982]], "relaxed_in": "r²SCAN+U (U = 2.5 eV on Fe)", "before_relaxation": {"source": "a calculated one from the Alexandria database", "space_group": "P-1", "cell": {"a": 6.417, "b": 6.642, "c": 6.991, "alpha": 92.24, "beta": 115.6, "gamma": 91.95}, "sites": [["Fe", "2i", 0.1027, 0.3496, 0.2075], ["P", "2i", 0.0771, 0.8455, 0.286], ["P", "2i", 0.3371, 0.6243, 0.6646], ["O", "2i", 0.062, 0.6661, 0.1299], ["O", "2i", 0.1293, 0.0501, 0.2224], ["O", "2i", 0.1478, 0.1396, 0.6877], ["O", "2i", 0.2047, 0.6613, 0.7962], ["O", "2i", 0.2487, 0.4307, 0.5169], ["O", "2i", 0.2939, 0.8062, 0.5046], ["O", "2i", 0.4038, 0.3664, 0.1983]]}}, "values": {"formation_energy_eV_per_atom": -2.036, "energy_above_hull_meV_per_atom": 120, "band_gap_eV": 0.79, "gap_is_direct": false, "least_direct_gap_eV": 0.8, "density_g_per_cm3": 2.96, "volume_Å3_per_atom": 12.9, "magnetic_order": "antiferromagnetic", "kind_of_order_is_decided_in_this_method": true, "net_moment_μB_per_formula_unit": 0.0, "dimensions_of_bonding": 3, "is_polar": false, "nearest_neighbours_Å": {"P–O": 1.5, "Fe–O": 1.94}, "neighbours": {"Fe": "6 O at 1.94 to 2.16 Å [FeO₆ octahedron, uneven bonds, angles 76 to 100°]", "P1 and P2": "4 O at 1.50 to 1.62 Å", "O1": "1 P at 1.53 Å and 2 Fe at 2.12 and 2.16 Å", "O2, O4, O5 and O7": "1 P at 1.50 to 1.53 Å and 1 Fe at 1.94 to 1.98 Å (P–O–Fe 138 to 149°)", "O3": "1 P at 1.55 Å", "O6": "2 P at 1.58 and 1.62 Å (131° apart)"}, "shortest_distances_of_other_pairs_Å": {"Fe–Fe": 3.37}, "lowest_mixture_of_other_formulas": [{"formula": "Fe4(P2O7)3", "space_group": "P2_1/c", "share_of_atoms": 0.517, "formation_energy_eV_per_atom": -2.243, "structure_is_from": "the Materials Project"}, {"formula": "FeP3O9", "space_group": "Cc", "share_of_atoms": 0.433, "formation_energy_eV_per_atom": -2.302, "structure_is_from": "the Materials Project"}, {"formula": "O2", "share_of_atoms": 0.05}], "energy_above_that_mixture_meV_per_atom": 120}, "notes_on_the_results": {"notes": ["Through its 6 O, Fe shares an edge with 1 Fe, and corners with 6 P. Through its 4 O, each P shares corners with 3 Fe and 1 P (P–O–P 131°).", "Another structure of this formula, one from the Materials Project in space group P2_1/c, lies 23 meV per atom below the crystal. That structure has a formation energy of −2.059 eV per atom and 13.4 Å³ per atom, and is listed with 40 atoms in its primitive cell. On its own mesh of k-points, that structure's gap is 0.2 eV in r²SCAN+U (a full calculation may find another magnetic order, and a gap that differs by about 1 eV).", "Occupations of the d shells' natural orbitals, out of 1 for each spin, with U = 2.5 eV on Fe: Fe, majority 0.99 × 5 and minority 0.23, 0.18, 0.11, 0.10, 0.07."]}, "run_times": {"relaxation_and_ground_state": ["The learned potential PET-OMat, first guess at the structure, which DFT may not use (20 atoms): 12 s on 4 vCPUs (AMD EPYC).", "r²SCAN+U single point, 25 runs: from 6 s (20 atoms, 72 k-points, light settings) to 35 s (40 atoms, 90 k-points, spin-polarised) on 16 vCPUs, summing to 5.8 min.", "r²SCAN+U relaxation, 2 runs (spin-polarised): 30 s (20 atoms, 72 k-points, 9 steps) and 46 s (40 atoms, 36 k-points, 11 steps) on 16 vCPUs (AMD EPYC).", "r²SCAN+U single point with band energies, 3 runs (40 atoms, 90 k-points, spin-polarised): from 44 s (bands at 15 k-points) to 1.9 min (bands at 156 k-points) on 16 vCPUs (AMD EPYC), summing to 3.5 min.", "Together these used 2.9 vCPU-hours."]}}